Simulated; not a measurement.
{"formula": "C15H13Br3N2O3", "space_group": "P-1", "property": "Bader charges", "method": {"name": "r²SCAN+rVV10, with Bader's analysis of the density", "program": "our DFT code", "known_error": "In our tests on over 100 crystals, our DFT code's and VASP's mean charges of an element differed by 0.01 e in the median, and by about 0.3 e at most, in perchlorates, where our DFT code's match a calculation with all the electrons."}, "notes": ["Sites are numbered by element in the order of the structure's list, and are given only where an element's atoms differ by 0.05 e or more.", "A Bader charge is not an oxidation state: in a salt it's usually smaller, and in an alloy it also counts how the atoms share the space.", "Our own script averages the atoms' charges, and gives any maximum of the density on a bond between two like atoms of a non-metal or metalloid to those atoms.", "The remaining notes are on the crystal's structure and ground state.", "In a crystal of molecules, the gap in r²SCAN+rVV10 was typically 35 to 45% narrower than by G₀W₀ in our tests."], "structure": {"cell": {"a": 8.869, "b": 8.867, "c": 11.519, "alpha": 96.07, "beta": 112.01, "gamma": 99.96}, "sites": [["C", "2i", 0.0409, 0.0735, 0.2157], ["C", "2i", 0.0551, 0.5826, 0.2351], ["C", "2i", 0.0578, 0.1667, 0.1301], ["C", "2i", 0.0813, 0.3907, 0.4163], ["C", "2i", 0.0985, 0.2943, 0.512], ["C", "2i", 0.0793, 0.6021, 0.6714], ["C", "2i", 0.087, 0.5015, 0.7581], ["C", "2i", 0.1816, 0.9651, 0.4131], ["C", "2i", 0.1852, 0.0562, 0.3132], ["C", "2i", 0.2107, 0.5706, 0.3201], ["C", "2i", 0.2252, 0.4788, 0.4115], ["C", "2i", 0.213, 0.2414, 0.1374], ["C", "2i", 0.3427, 0.1307, 0.3223], ["C", "2i", 0.356, 0.2219, 0.2342], ["C", "2i", 0.405, 0.0561, 0.843], ["H", "2i", 0.0448, 0.6564, 0.1648], ["H", "2i", 0.0842, 0.1129, 0.665], ["H", "2i", 0.0828, 0.9808, 0.7929], ["H", "2i", 0.223, 0.2977, 0.5829], ["H", "2i", 0.1858, 0.7465, 0.6014], ["H", "2i", 0.2224, 0.3148, 0.0698], ["H", "2i", 0.3092, 0.0287, 0.6546], ["H", "2i", 0.3465, 0.4716, 0.4792], ["H", "2i", 0.4124, 0.144, 0.92], ["H", "2i", 0.3568, 0.9401, 0.8566], ["H", "2i", 0.4526, 0.1154, 0.3988], ["H", "2i", 0.4781, 0.2797, 0.2412], ["H", "2i", 0.4699, 0.9378, 0.1545], ["O", "2i", 0.2202, 0.6851, 0.6723], ["O", "2i", 0.2977, 0.0898, 0.7257], ["O", "2i", 0.3102, 0.9652, 0.5052], ["N", "2i", 0.0303, 0.8797, 0.4005], ["N", "2i", 0.0357, 0.7916, 0.4897], ["Br", "2i", 0.1383, 0.8055, 0.9999], ["Br", "2i", 0.2998, 0.4784, 0.8672], ["Br", "2i", 0.4053, 0.6807, 0.3064]], "relaxed_in": "r²SCAN+rVV10", "starting_structure": "a measured one from the Crystallography Open Database"}, "values": {"mean_charges_e": {"C": 0.2, "H": 0.2, "O": -1.21, "N": -0.85, "Br": -0.08}, "charges_of_unlike_sites_e": {"C1": 0.01, "C2": 0.05, "C3": -0.11, "C4": 0.02, "C5": 0.64, "C6": 0.67, "C7": -0.08, "C8": 1.47, "C9": -0.02, "C10": -0.09, "C11": 0.03, "C12": 0.01, "C13": -0.03, "C14": -0.02, "C15": 0.47, "H1": 0.1, "H2": 0.52, "H3": 0.08, "H4": 0.11, "H5": 0.64, "H6": 0.08, "H7": 0.62, "H8": 0.08, "H9": 0.03, "H10": 0.03, "H11": 0.14, "H12": 0.1, "H13": 0.03}, "mean_basin_volumes_Å3": {"C": 9.7, "H": 5.6, "O": 16.0, "N": 11.8, "Br": 36.7}}, "ground_state": {"method": "r²SCAN+rVV10", "program": "our DFT code", "energy_above_hull_meV_per_atom": 317, "magnetic_order": "none"}, "notes_on_the_results": {"notes": ["The remaining notes are on the crystal's structure and ground state.", "Its volume ends 6% smaller than in the measured structure from which it began. The calculation leaves out thermal and zero-point expansion."]}, "run_times": {"this_property": ["Our DFT code, r²SCAN+rVV10 single point with Bader charges (72 atoms, 60 k-points): 62 s on 16 vCPUs (Intel Xeon)."]}}